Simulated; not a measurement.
{"formula": "Na2Ru(NO)(NO2)4(OH)·2H2O", "space_group": "C2/m", "property": "effective masses", "method": {"name": "r²SCAN without spin–orbit coupling or phonons, as the bare bands' conductivity masses, averaged over each edge's carriers at 300 K", "program": "The DFT code and BoltzTraP2 26.3.1"}, "notes": ["A carrier's mass is the harmonic mean over directions.", "The distance to the next band is the least at one k-point, among the states within 0.1 eV of the edge.", "A density-of-states mass gives the effective density of states at 300 K, and can lie under the conductivity mass where a band isn't parabolic.", "Values are capped at 50 mₑ. A heavier mass is only rough, and the interpolation's noise can make it far too light.", "Coordinates of k are in the reciprocal axes of the conventional cell.", "The remaining notes are on the crystal's structure and ground state.", "The gap in r²SCAN is typically 20 to 30% too narrow, by our tests."], "caution": "Some of these results are doubtful; see the notes after them.", "values": {"electron_mass_mₑ": "over 50", "electron_masses_by_direction_mₑ": {"at 11° from the normal to the ab plane": "over 50", "at 11° from a": "over 50", "along b": "over 50"}, "electron_density_of_states_mass_mₑ": 20, "effective_density_of_conduction_states_at_300_K_per_cm3": 2.2e+21, "conduction_bottom_at": "zone-boundary point k = (0.5, 0.5, −0.5)", "distance_to_the_next_conduction_band_eV": 0.05, "hole_mass_mₑ": 2.5, "hole_masses_by_direction_mₑ": {"along b": 1.3, "along c": 2.6, "normal to the bc plane": "over 50"}, "hole_density_of_states_mass_mₑ": 7.8, "effective_density_of_valence_states_at_300_K_per_cm3": 5.5e+20, "valence_top_at": "zone-boundary point k = (0, 0, 0.5)", "distance_to_the_next_valence_band_eV": 0.0}, "structure": {"cell": {"a": 12.622, "b": 14.349, "c": 7.517, "beta": 121.33}, "sites": [["Na", "4e", 0.25, 0.25, 0], ["Na", "4g", 0, 0.1086, 0], ["Ru", "4i", 0.2654, 0, 0.5031], ["N", "4i", 0.4245, 0, 0.689], ["N", "8j", 0.2142, 0.3946, 0.6706], ["N", "8j", 0.2306, 0.1029, 0.6655], ["H", "4i", 0.0418, 0, 0.3621], ["H", "8j", 0.0163, 0.2093, 0.686], ["H", "8j", 0.0428, 0.2794, 0.2364], ["O", "4i", 0.0881, 0, 0.2919], ["O", "4i", 0.4723, 0, 0.1859], ["O", "8j", 0.0173, 0.2294, 0.8094], ["O", "8j", 0.1268, 0.1077, 0.6418], ["O", "8j", 0.1326, 0.3359, 0.5796], ["O", "8j", 0.1859, 0.3432, 0.2135], ["O", "8j", 0.2164, 0.1087, 0.1374]], "relaxed_in": "r²SCAN", "starting_structure": "a measured one from the Crystallography Open Database"}, "ground_state": {"method": "r²SCAN", "program": "dft", "energy_above_hull_meV_per_atom": 85, "magnetic_order": "none"}, "notes_on_the_results": {"notes": ["The conduction band comes within 0.02 eV of its bottom at a point near k = (0.47, 0, −0.5) too.", "Electrons, whose edge lies at the zone-boundary point k = (0.5, 0.5, −0.5): 64 mₑ at 11° from the normal to the ab plane, 180 at 11° from a and 1200 along b, with a harmonic mean of 140. Their band comes within 0.02 eV of that edge at a point near k = (0.47, 0, −0.5), where the gap counts as direct. Their density-of-states mass, with all bands and valleys, is 19.8 mₑ. At the edge's own wavevector, the next band lies 0.10 eV higher. Among the states within 0.1 eV of the edge, that vertical distance falls to about 0.05 eV.", "The valence band comes within 0.02 eV of its top at a point near k = (0.47, 0, −0.5) too.", "Holes, whose edge lies at the zone-boundary point k = (0, 0, 0.5): 1.26 mₑ along b, 2.63 along c and over 160 normal to the bc plane, with a harmonic mean of 2.53. Their band comes within 0.02 eV of that edge at a point near k = (0.47, 0, −0.5), where the gap counts as direct. Their density-of-states mass, with all bands and valleys, is 7.81 mₑ. At the edge's own wavevector, the next band lies 0.13 eV lower. Among the states within 0.1 eV of the edge, that vertical distance falls to zero."], "on_the_method": {"known_error": "We have no test on bands as narrow as its electrons', whose masses depend strongly on the functional, and whose real carriers often hop as small polarons."}}, "run_times": {"this_property": ["r²SCAN single point with band energies, 7 runs (50 atoms, 24 k-points): from 8 s (bands at 2 k-points) to 71 s (bands at 320 k-points) on 16 vCPUs (AMD EPYC), summing to 4.8 min.", "BoltzTraP2, band interpolation and Boltzmann transport (50 atoms, 8 bands, 601 irreducible k-points): 12 s on 4 vCPUs (Intel Xeon).", "Together these used 78 vCPU-minutes."]}}